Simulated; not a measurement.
{"formula": "RaPb2O2Te", "space_group": "P2_1/m", "property": "spin–orbit splittings at the band edges", "method": {"name": "r²SCAN with spin–orbit coupling", "program": "dft", "known_error": "In our tests on 11 semiconductors with no atom heavier than tellurium, r²SCAN's split-off energies were typically 5% under the measured ones (in Carrier and Wei, arXiv:cond-mat/0403409), while its gaps are usually too narrow, and its spin splittings have had only one test against measurement (Sakano et al., arXiv:1205.3005)."}, "notes": ["The bands, and so the gap, were made self-consistent with spin–orbit coupling, with no atom moved.", "The crystal has an inversion, which with time reversal keeps every level twofold, so no band's spins are split.", "Coordinates of k are in the reciprocal axes of the conventional cell.", "The remaining notes are on the crystal's structure and ground state.", "Nearly all the compounds of Ra from which the hull is built are copies of like elements' compounds, so a missing competing phase is likelier than usual.", "Without spin–orbit coupling, the gap in r²SCAN+rVV10 of a compound of Pb, Bi or Po can be far wider than the real one, as it is in PbTe and Bi₂Te₃.", "With spin–orbit coupling a gap in r²SCAN+rVV10 is usually too narrow, so it needn't be nearer the real one than the gap without."], "values": {"r²SCAN_gap_without_the_coupling_eV": 1.86, "r²SCAN_gap_with_the_coupling_eV": 1.66, "valence_top_at": "near k = (0.02, 0.49, 0.42)", "conduction_bottom_at": "near k = (0.31, 0, −0.57)", "valence_spin_splitting_meV": 0, "valence_spin_splitting_coefficient_α_eV_Å": 0, "conduction_spin_splitting_meV": 0, "conduction_spin_splitting_coefficient_α_eV_Å": 0}, "structure": {"cell": {"a": 7.271, "b": 6.204, "c": 7.47, "beta": 103.5}, "sites": [["Ra", "2e", 0.1795, 0.25, 0.4331], ["Pb", "2e", 0.0955, 0.25, 0.9104], ["Pb", "2e", 0.6457, 0.25, 0.193], ["O", "4f", 0.1289, 0.5033, 0.7155], ["Te", "2e", 0.6581, 0.25, 0.7771]], "relaxed_in": "r²SCAN+rVV10", "starting_structure": "a guess, made by putting other elements into another crystal's structure, with its cell estimated from like compounds, by learned potentials and a fit to DFT's volumes"}, "ground_state": {"method": "r²SCAN+rVV10", "program": "dft", "energy_above_hull_meV_per_atom": 0, "magnetic_order": "none"}, "notes_on_the_results": {"notes": ["Without the coupling, neither edge is a threefold level that lies clear of the other bands, so no split-off energy is given."]}, "run_times": {"this_property": ["r²SCAN single point, 2 runs (12 atoms): 18 s (36 k-points) and 45 s (120 k-points) on 4 vCPUs (Intel Xeon).", "r²SCAN single point with band energies, 2 runs (12 atoms, 36 k-points): 8 s (bands at 93 k-points) and 15 s (bands at 50 k-points) on 16 vCPUs.", "r²SCAN single point with band energies (12 atoms, 36 k-points, bands at 11 k-points): 27 s on 4 vCPUs (Intel Xeon).", "r²SCAN+SOC single point with band energies (12 atoms, 36 k-points, with a search for the band edges over many further k-points): 14 min on 16 vCPUs (Intel Xeon).", "Together these used 3.8 vCPU-hours."]}}